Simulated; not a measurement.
{"formula": "RbAg2AsS4", "space_group": "I-42m", "property": "relaxed structure and formation energy", "method": {"name": "r²SCAN+rVV10", "program": "dft"}, "notes": ["A learned potential took the relaxation's first steps, and DFT finished it. No distortion of lower symmetry was looked for, except any that an order of spins or orbitals brings, so the crystal may be unstable against one.", "The hull is built from a list of measured and predicted phases of these elements, in the same method. Most of those were relaxed by a learned potential and then loosely by DFT, which in a few left the potential's cell as it was.", "In our tests the cohesive energies of 22 transition metals missed by 0.4 eV per atom on average, and a compound carries its elements' errors in proportion.", "The formation energy is relative to bcc Rb, fcc Ag, grey As and orthorhombic S₈.", "r²SCAN+rVV10 puts Cu's and Ag's filled d levels too high, so such a compound's gap is typically 0.6 to 1.1 eV too narrow, and can close."], "values": {"formation_energy_eV_per_atom": -0.463, "energy_above_hull_meV_per_atom": 0, "cohesive_energy_eV_per_atom": 3.28, "band_gap_eV": 0.97, "gap_is_direct": false, "least_direct_gap_eV": 1.32, "density_g_per_cm3": 4.4, "volume_Å3_per_atom": 23.77, "magnetic_order": "none", "dimensions_of_bonding": 3, "is_polar": false, "nearest_neighbours_Å": {"As–S": 2.18, "Ag–S": 2.6, "Rb–S": 3.23}, "neighbours": {"Rb": "8 S (4 at 3.23 and 4 at 3.43 Å) [RbS₈ triangular dodecahedron]", "Ag": "4 S at 2.60 Å [AgS₄, with angles of 96 and 142°]", "As": "4 S at 2.18 Å [AsS₄ tetrahedron]", "S": "1 As at 2.18 Å, 2 Ag at 2.60 Å and 2 Rb at 3.23 and 3.43 Å"}, "shortest_distances_of_other_pairs_Å": {"Rb–Ag": 3.97}, "lowest_mixture_of_other_formulas": [{"formula": "Rb2AgAsS4", "space_group": "P-1", "share_of_atoms": 0.333, "formation_energy_eV_per_atom": -0.766, "structure_is_from": "OQMD"}, {"formula": "Ag7AsS6", "space_group": "P2_13", "share_of_atoms": 0.292, "formation_energy_eV_per_atom": -0.14, "structure_is_from": "the Materials Project"}, {"formula": "Rb2AgAs3S6", "space_group": "P2_1/c", "share_of_atoms": 0.25, "formation_energy_eV_per_atom": -0.6, "structure_is_by_analogy": true}, {"formula": "AgS2", "space_group": "Pa-3", "share_of_atoms": 0.125, "formation_energy_eV_per_atom": -0.093, "structure_is_by_analogy": true}], "energy_above_that_mixture_meV_per_atom": -6}, "structure": {"cell": {"a": 6.754, "c": 8.339}, "sites": [["Rb", "2a", 0, 0, 0], ["Ag", "4d", 0, 0.5, 0.25], ["As", "2b", 0, 0, 0.5], ["S", "8i", 0.1877, 0.1877, 0.3512]], "relaxed_in": "r²SCAN+rVV10", "before_relaxation": {"source": "a calculated one from the Open Quantum Materials Database", "space_group": "I-42m", "cell": {"a": 6.783, "c": 8.766}, "sites": [["Rb", "2a", 0, 0, 0], ["Ag", "4d", 0, 0.5, 0.25], ["As", "2b", 0, 0, 0.5], ["S", "8i", 0.1872, 0.1872, 0.3532]]}}, "notes_on_the_results": {"notes": ["Through its 4 S, Ag shares corners with 4 Ag (Ag–S–Ag 133°) and 4 As. Through its 4 S, As shares corners with 8 Ag. That count leaves out Rb.", "Another structure of this formula, one from Alexandria in space group I222, is level with the crystal, and its volume is about 2% larger.", "No moments survive from a start with parallel spins.", "The band gap is indirect, from the zone-boundary point k = (0, 0, 1) to Γ. The least direct gap lies at the zone-boundary point k = (0, 0, 1). Here k is in the reciprocal axes of the conventional cell."], "on_the_method": {"known_error": "On compounds with a large volume per atom in our tests, it missed measured formation enthalpies by 0.06 eV per atom and volumes by 1.7% on average. Its competing phases and elements may have used any of our builds. Put on one zero, their energies agreed within 0.13 meV per atom in nine of ten, but about one magnetic run in fifty ended in another state."}}, "run_times": {"relaxation_and_ground_state": ["The learned potential PET-MAD, first guess at the structure, which DFT may not use (8 atoms): 7 s on 4 vCPUs (AMD EPYC).", "r²SCAN+rVV10 single point, 2 runs (8 atoms): 15 s (75 k-points, spin-polarised) and 17 s (192 k-points) on 4 vCPUs (Intel Xeon).", "r²SCAN+rVV10 relaxation (8 atoms, 75 k-points, 5 steps): 19 s on 4 vCPUs (Intel Xeon).", "r²SCAN+rVV10 single point with band energies, 2 runs (8 atoms, 5×5×5 k-mesh): 9 s (bands at 6 k-points) and 21 s (bands at 66 k-points) on 4 vCPUs (Intel Xeon).", "Together these used 5.9 vCPU-minutes."]}}